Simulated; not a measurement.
{"formula": "ZnAlAsSe", "space_group": "R3m", "property": "point defect", "of": {"defect": "N on Se's site"}, "method": {"name": "r²SCAN supercell at one k-point, searched from several starting structures in PBEsol, corrected for its size, and set against HSE06's band edges", "program": "VASP 6.6.1, with our DFT code for the band edges and the permittivity, and pydefect 0.10.1 for the correction", "known_error": "Twenty-four acceptors' levels were 0.26 eV from measured ones on average, and mostly too deep; formation energies were 0.5 eV off for Schottky and Frenkel pairs, nearly all in halides, and a like calculation of neutral oxygen vacancies was 0.8 eV off."}, "notes": ["Charges from +1 to −1 were calculated, in a supercell of 48 atoms whose images lie 10.6 Å apart. There, at one mean-value k-point, away from Γ, VASP relaxed eight defect structures with PBEsol, and then, with r²SCAN, the best at each charge that the defect held. A relaxation stops, often at its first step in the second functional, once it is predicted to gain under 4 meV more in the first or 8 meV in the second, and that gain is counted. One that runs out of steps may have up to 50 meV left. The size correction (after Kumagai and Oba) uses a static permittivity of 10.0.", "N₂ is taken as no richer than at 1000 K and 1 bar, and all else is at 0 K.", "The remaining notes are on the crystal's structure and ground state.", "The gap in r²SCAN is typically 20 to 30% too narrow, by our tests."], "caution": "Some of these results are doubtful; see the notes after them.", "values": {"host_band_gap_eV": 2.42, "stable_charges": [0, -1], "transition_levels": [{"charges": "0/-1", "above_valence_band_eV": 0.08, "below_conduction_band_eV": 2.34, "kind": "shallow acceptor"}], "formation_energy_with_fermi_level_at_valence_band_top_eV": {"0": 3.34, "-1": 3.42}, "formation_energy_with_fermi_level_in_mid_gap_eV": 2.21, "growth_for_these_energies": {"favours_the_defect": "most", "chemical_potentials_from_elements_at_0_K_eV": {"N": -2.24, "Se": -1.49}, "in_equilibrium_with": ["solid AlN from the Materials Project", "solid Zn₃As₂ from the Materials Project", "solid ZnAs₂ from the Materials Project"]}}, "structure": {"cell": {"a": 4.011, "c": 19.629}, "sites": [["Zn", "3a", 0, 0, 0], ["Al", "3a", 0, 0, 0.496], ["As", "3a", 0, 0, 0.1234], ["Se", "3a", 0, 0, 0.6205]], "relaxed_in": "r²SCAN", "starting_structure": "a calculated one, made by putting other elements into a structure from the Materials Project or the Crystallography Open Database and relaxing it with the learned potential PET-OMat"}, "ground_state": {"method": "r²SCAN", "program": "our DFT code", "energy_above_hull_meV_per_atom": 1, "magnetic_order": "none"}, "notes_on_the_results": {"notes": ["Aligned by the mean electrostatic potential, HSE06's valence-band top lies 0.25 eV below r²SCAN's, and its conduction-band bottom 0.16 eV above r²SCAN's, whose gap is 2.00 eV with the supercell's settings. Unless it is said below, a deep level stays put while those edges move, so its depth changes by that edge's shift.", "The level (0/−1) is shallow: no deeper state of its hole was found by a search that began in PBEsol, and a hydrogen-like model with a calculated band mass of 0.58 free-electron masses binds it by roughly 0.079 eV.", "At a charge of −1, it has 1 Al at 1.87 Å and 3 Zn at 2.02 Å, where Se had 1 Al at 2.44 Å and 3 Zn at 2.49 Å.", "These energies put the crystal 1 meV per atom above its competing phases of other formulas, which is within the functional's error, so it is taken as level with them, which narrows the chemical potentials' range or fixes them.", "With the Fermi level at the valence-band top, the formation energy is 4.79 eV at a charge of +1. By these runs that charge is never stable, and in a larger cell the defect may not keep it.", "Only the nearest neighbours are listed, so longer bonds may be left out. HSE06 often makes so wide a gap too narrow, by a few tenths of an eV or, in the widest, by over 2 eV, so levels may lie further from one edge or both than is given, and one just inside the true gap may be missed. The edges' error also passes into the formation energies of charged states, and of those with a shallow or localised carrier."]}, "run_times": {"this_property": ["Our DFT code, r²SCAN single point (4 atoms, 108 k-points): 3 s on 4 vCPUs (AMD EPYC 9R45).", "Our DFT code, HSE06 single point (4 atoms, 108 k-points): 9 s on 16 vCPUs (AMD EPYC).", "Our DFT code, r²SCAN single point with band energies (4 atoms, 196 k-points, bands at 4 k-points): 8 s on 4 vCPUs (AMD EPYC).", "Our DFT code, r²SCAN DFPT Γ-point phonons, permittivity and Born charges with their ground state (4 atoms, 196 k-points, further k-points of its own for the field's response): 57 s on 4 vCPUs (Intel Xeon 6975P-C).", "pydefect, finite-size charge corrections, 7 runs: 2 to 3 s each on 4 vCPUs (AMD EPYC), summing to 16 s.", "Its runs, timed or not, include those on the perfect crystal, and any on an element, but not those behind its hull of competing phases."]}}